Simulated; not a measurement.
{"reaction": "Al(thd)3 → Al(thd)2 + thd", "what": "Loss of thd from tris(2,2,6,6-tetramethyl-3,5-heptanedionato)aluminium as a radical, in the gas", "ligands": {"thd": "2,2,6,6-tetramethyl-3,5-heptanedionato"}, "about": "Each species is calculated as one uncharged molecule in vacuum, in its lowest form found, whatever its form in a real solid, liquid or vapour. Molecules are chosen to fill series, and some have never been made.", "series": ["Loss of thd from M(thd)3 as a radical, in the gas", "Loss of X from AlX3 as a radical, in the gas"], "method": {"program": "The DFT code, in Gaussian basis sets, with all electrons and scalar relativity (X2C).", "structures": "Shapes, conformers and spins were searched with the learned potential OrbMol-v2. The lowest few of each spin were then relaxed in PBE0-D3(BJ), which also gave the harmonic vibrations. That used x2c-TZVPPall on C and H, and the energies' basis on other atoms.", "energies": "Single points on those structures, each with a search for lower electronic states, in x2c-TZVPPall (quadruple zeta from K on) with added diffuse functions, and with no counterpoise correction. Open shells are unrestricted, and so is a singlet where that lowers it. Each species has the spin that is lowest in ωB97M-V, which is the main method. ωB97M(2) is a double hybrid.", "thermal_terms": "An ideal gas at 1 bar, of rigid rotors with PBE0-D3(BJ)'s unscaled harmonic vibrations. The entropy of modes under about 100 cm⁻¹ is damped by Grimme's formula. Only one conformer counts, so entropies and free energies of floppy molecules are rough. All the methods share these terms, and the spin–orbit shift.", "charges_and_bond_orders": "Intrinsic charges and spin populations come from the DFT code's own form of intrinsic atomic orbitals, and bond orders are Wiberg–Mayer indices in similar orbitals.", "spin_orbit_coupling": "Only degenerate radicals' first-order lowering is counted, from their PBE0 orbitals, or for a free atom from the DFT code's built-in PBE atom."}, "check_against_measurements": "This reaction counts as unchecked, as the check had too few cases like it. On 36 measured main-group bond enthalpies (nearly all to H, halogens or alkyls, and none of them to Ga or In), ωB97M-V is off by a mean of 10 kJ/mol (3.1%), and passes the marks that were set beforehand.", "check_of_the_search": "Of 139 random reactions that were searched again, with 2.5 times the effort and other random starts, 0 of 263 species and 2 of 32 saddles came out over 4 kJ/mol lower. The largest fall in a barrier was 41 kJ/mol (13%). The reaction enthalpies moved by a mean of 0.1 kJ/mol (0.04%). That leaves out 1 whose repeat hadn't ended.", "doubts": ["Some of these results are doubtful; see the notes after them."], "products_less_reactants": {"enthalpy_at_298_K_kJ_per_mol": {"ωB97M-V": 503.2, "PBE0-D3(BJ)": 442.4, "r²SCAN-D4": 427.2, "ωB97M(2)": 499.1}, "agreement": "The 4 values agree on its sign. They span 76 kJ/mol, or 15% of ωB97M-V's.", "its_parts_kJ_per_mol": {"ωB97M-V electronic energy": 521.4, "spin–orbit shift": 0.0, "PBE0-D3(BJ) zero-point energy": -20.0, "heating to 298 K": 1.9}, "PBE0-D3(BJ)_entropy_at_298_K_J_per_mol_K": 239, "ωB97M-V_Gibbs_energy_at_1_bar_kJ_per_mol": {"298 K": 432, "500 K": 381, "700 K": 330}, "D3(BJ)_dispersion's_part_of_PBE0's_value_kJ_per_mol": 51.3}, "the_broken_bond_in_PBE0-D3(BJ)": {"ligand": "thd", "binds": "by 2 of its 2 possible donor atoms", "distances_Å": {"Al–O": [1.873, 1.88]}, "sum_of_those_bonds'_orders": 0.85, "ligand's_intrinsic_charge_e": -0.43, "ligand's_Bader_charge_e": -0.87, "electronic_energy_to_part_the_unrelaxed_fragments_kJ_per_mol": 632, "their_relaxation_afterwards_kJ_per_mol": {"the rest": -130, "the ligand": -43}}, "ceilings_on_the_rate": {"method": "A rough ceiling, as no path was searched: the equilibrium constant, times the rate at which the two products would rejoin if every collision of hard spheres 5 Å across did so, and at most kT/h. A barrier to rejoining, a change of spin or the need to line up makes the real rate lower, perhaps by powers of ten. It's the forward rate alone, in the high-pressure limit, so a small molecule at a reactor's pressure can be far slower, and a surface far faster. The rates aren't checked against measurements, and an error of 10 kJ/mol changes one 8-fold at 300 °C. The methods share their entropies, whose error can be tenfold too, and isn't in the spread.", "200 °C": {"log10_of_the_rate_per_s": {"ωB97M-V": -33.3, "PBE0-D3(BJ)": -26.6, "r²SCAN-D4": -24.9, "ωB97M(2)": -32.8}, "spread_across_methods_in_powers_of_ten": 8.4, "in_ωB97M-V": {"set_by": "the products' parting", "ΔH_kJ_per_mol": 503, "log10_of_the_prefactor_of_exp(−ΔH/RT)_per_s": 22.2}}, "300 °C": {"log10_of_the_rate_per_s": {"ωB97M-V": -23.5, "PBE0-D3(BJ)": -18.0, "r²SCAN-D4": -16.6, "ωB97M(2)": -23.2}, "spread_across_methods_in_powers_of_ten": 6.9, "in_ωB97M-V": {"set_by": "the products' parting", "ΔH_kJ_per_mol": 502, "log10_of_the_prefactor_of_exp(−ΔH/RT)_per_s": 22.2}}, "400 °C": {"log10_of_the_rate_per_s": {"ωB97M-V": -16.7, "PBE0-D3(BJ)": -12.0, "r²SCAN-D4": -10.8, "ωB97M(2)": -16.4}, "spread_across_methods_in_powers_of_ten": 5.9, "in_ωB97M-V": {"set_by": "the products' parting", "ΔH_kJ_per_mol": 502, "log10_of_the_prefactor_of_exp(−ΔH/RT)_per_s": 22.2}}}, "species": [{"species": "Al(thd)3", "name": "tris(2,2,6,6-tetramethyl-3,5-heptanedionato)aluminium", "formula": "C33H57AlO6", "spin": "singlet", "starts_relaxed": {"by the learned potential": 52, "by DFT, until clearly higher": 2}, "in_PBE0-D3(BJ)": {"bonds_to_the_centre": [{"ligand": "thd", "count": 3, "binds": "by 2 of its 2 possible donor atoms", "distances_Å": {"Al–O": [1.872, 1.878]}, "sum_of_those_bonds'_orders": 0.85, "ligand's_intrinsic_charge_e": -0.43}], "angles_degrees": {"O–Al–O": [88, 89, 90, 91, 179]}, "centre's_charge_e": {"intrinsic": 1.29, "Bader": 2.6}, "dipole_moment_D": 0.75, "highest_filled_level_eV": -6.43, "orbital_gap_eV": 5.25, "zero_point_energy_kJ_per_mol": 2233.5, "entropy_at_298_K_J_per_mol_K": 1080, "strongest_harmonic_infrared_bands_[cm⁻¹,km/mol]": [[1492, 491], [1521, 673], [1576, 1500], [1646, 1440], [3120, 455]], "atoms_Å": "Al 0.000 0.000 0.000; C 0.644 -2.140 -4.067; C -0.043 -2.940 -2.958; C 1.003 -3.760 -2.195; C -1.075 -3.877 -3.569; C -0.633 -1.944 -1.967; O 0.209 -1.143 -1.468; C -1.995 -1.933 -1.654; C -2.548 -0.995 -0.781; C -4.044 -0.934 -0.502; C -4.231 -1.156 1.002; C -4.852 -1.968 -1.274; C -4.522 0.473 -0.873; O -1.867 -0.129 -0.162; H 1.143 -2.821 -4.760; H -0.082 -1.551 -4.632; H 1.384 -1.460 -3.647; H 1.495 -4.458 -2.876; H 0.538 -4.337 -1.392; H 1.755 -3.106 -1.755; H -1.838 -3.331 -4.127; H -0.579 -4.557 -4.264; H -1.571 -4.484 -2.809; H -2.643 -2.643 -2.134; H -3.662 -0.422 1.571; H -5.288 -1.064 1.263; H -3.894 -2.153 1.295; H -5.910 -1.860 -1.026; H -4.749 -1.838 -2.353; H -4.554 -2.986 -1.018; H -5.581 0.582 -0.626; H -3.954 1.227 -0.330; H -4.402 0.657 -1.944; C 4.892 -0.522 2.185; C 4.022 0.115 1.110; C 4.626 -0.164 -0.269; C 3.951 1.628 1.340; C 2.589 -0.402 1.099; O 1.859 0.103 0.198; C 2.142 -1.357 2.015; C 0.842 -1.865 1.983; C 0.376 -2.958 2.936; C 1.463 -3.444 3.884; C -0.123 -4.128 2.085; C -0.790 -2.381 3.745; O -0.044 -1.469 1.172; H 4.505 -0.325 3.187; H 5.899 -0.103 2.131; H 4.975 -1.602 2.052; H 4.694 -1.239 -0.456; H 5.632 0.255 -0.325; H 4.014 0.282 -1.052; H 3.519 1.854 2.318; H 4.954 2.056 1.303; H 3.336 2.103 0.577; H 2.833 -1.742 2.742; H 1.828 -2.641 4.528; H 1.058 -4.226 4.530; H 2.312 -3.867 3.344; H -0.899 -3.796 1.395; H 0.692 -4.562 1.501; H -0.533 -4.908 2.730; H -1.198 -3.147 4.407; H -1.580 -2.030 3.082; H -0.461 -1.539 4.360; C 1.029 3.559 -2.764; C -0.362 3.579 -2.125; C -0.761 5.015 -1.817; C -1.378 2.962 -3.092; C -0.314 2.681 -0.895; O 0.031 1.488 -1.133; C -0.626 3.160 0.380; C -0.552 2.353 1.516; C -0.832 2.892 2.913; C -1.996 2.079 3.486; C -1.184 4.373 2.936; C 0.423 2.650 3.756; O -0.248 1.126 1.484; H 1.773 4.000 -2.096; H 1.020 4.138 -3.690; H 1.333 2.538 -2.989; H -0.055 5.495 -1.136; H -0.773 5.594 -2.743; H -1.759 5.073 -1.378; H -1.410 3.543 -4.016; H -2.380 2.958 -2.656; H -1.104 1.935 -3.330; H -0.901 4.193 0.493; H -1.760 1.015 3.481; H -2.905 2.230 2.899; H -2.198 2.391 4.513; H -1.368 4.686 3.965; H -0.372 4.988 2.542; H -2.087 4.583 2.360; H 0.242 2.959 4.788; H 1.269 3.226 3.372; H 0.694 1.595 3.746"}}, {"species": "Al(thd)2", "name": "bis(2,2,6,6-tetramethyl-3,5-heptanedionato)aluminium", "formula": "C22H38AlO4", "spin": "doublet", "⟨S²⟩_in_ωB97M-V": 0.774, "starts_relaxed": {"by the learned potential": 48, "by DFT, until clearly higher": 2}, "in_PBE0-D3(BJ)": {"bonds_to_the_centre": [{"ligand": "thd", "count": 2, "binds": "by 2 of its 2 possible donor atoms", "distances_Å": {"Al–O": [1.745, 1.745]}, "sum_of_those_bonds'_orders": 1.16, "ligand's_intrinsic_charge_e": -0.75}], "angles_degrees": {"O–Al–O": [102, 113]}, "centre's_charge_e": {"intrinsic": 1.49, "Bader": 2.56}, "centre's_intrinsic_spin_population": 0.0, "dipole_moment_D": 0.0, "highest_filled_level_eV": -3.32, "orbital_gap_eV": 1.12, "zero_point_energy_kJ_per_mol": 1482.7, "entropy_at_298_K_J_per_mol_K": 797, "strongest_harmonic_infrared_bands_[cm⁻¹,km/mol]": [[205, 1428], [692, 4082], [879, 1527], [1215, 1875], [1292, 1648]], "atoms_Å": "Al 0.000 0.000 0.000; C 0.662 3.083 -3.190; C -0.712 2.402 -3.186; C -0.722 1.283 -4.234; C -1.780 3.428 -3.536; C -0.923 1.775 -1.826; O -0.009 0.883 -1.505; C -1.980 2.098 -0.981; C -2.209 1.543 0.274; C -3.373 1.924 1.161; C -2.810 2.458 2.484; C -4.273 2.981 0.536; C -4.196 0.660 1.438; O -1.420 0.628 0.796; H 0.695 3.901 -2.467; H 0.871 3.495 -4.180; H 1.448 2.371 -2.938; H -0.513 1.697 -5.223; H 0.033 0.532 -4.005; H -1.697 0.792 -4.269; H -2.776 2.981 -3.566; H -1.574 3.842 -4.525; H -1.794 4.257 -2.826; H -2.678 2.840 -1.327; H -2.158 1.721 2.952; H -3.628 2.686 3.171; H -2.236 3.373 2.322; H -5.091 3.211 1.222; H -4.714 2.634 -0.400; H -3.732 3.909 0.342; H -5.012 0.890 2.127; H -3.574 -0.116 1.884; H -4.628 0.266 0.516; C 0.575 -4.158 -1.578; C 0.628 -4.004 -0.053; C -0.733 -4.391 0.539; C 1.700 -4.927 0.507; C 0.882 -2.548 0.263; O -0.035 -1.732 -0.212; C 1.980 -2.094 0.988; C 2.251 -0.765 1.298; C 3.459 -0.315 2.089; C 2.963 0.426 3.337; C 4.267 0.652 1.217; C 4.352 -1.473 2.515; O 1.465 0.222 0.922; H 1.538 -3.909 -2.028; H -0.184 -3.504 -2.007; H 0.332 -5.190 -1.840; H -0.973 -5.424 0.275; H -1.520 -3.743 0.156; H -0.720 -4.311 1.628; H 1.758 -4.866 1.596; H 2.685 -4.701 0.094; H 1.461 -5.960 0.246; H 2.679 -2.834 1.338; H 3.814 0.816 3.900; H 2.318 1.259 3.060; H 2.400 -0.244 3.990; H 5.116 1.043 1.783; H 3.650 1.490 0.894; H 4.653 0.147 0.329; H 3.821 -2.178 3.158; H 4.746 -2.017 1.655; H 5.202 -1.084 3.080"}}, {"species": "thd", "name": "the neutral radical of the 2,2,6,6-tetramethyl-3,5-heptanedionato ligand", "formula": "C11H19O2", "smiles": "CC(C)(C)C(=O)C=C([O])C(C)(C)C", "spin": "doublet", "⟨S²⟩_in_ωB97M-V": 0.768}], "notes_on_the_results": {"doubts": ["The DFT code warned of Al(thd)2 in ωB97M-V (changed spin), so that method's value is less sure.", "The DFT code warned of Al(thd)2 in ωB97M(2) (changed spin), so that method's value is less sure.", "The DFT code warned of Al(thd)2 in r²SCAN-D4 (changed spin), so that method's value is less sure."]}, "run_times": ["search over shapes, conformers and spins, with the learned potential OrbMol-v2, 3 runs (32 to 97 atoms): 176 to 1,644 s each on 4 vCPUs (AMD EPYC, Intel Xeon).", "PBE0-D3(BJ) relaxations and vibrations, in the DFT code (97 atoms): 158 s on one H200.", "single points in four functionals, with PBE0's charges and bond orders, in the DFT code (97 atoms): 86 s on one H200.", "PBE0-D3(BJ) relaxations and vibrations, in the DFT code (65 atoms): 3,777 s on 32 vCPUs (AMD EPYC).", "single points in four functionals, with PBE0's charges and bond orders, in the DFT code (65 atoms): 971 s on 32 vCPUs (AMD EPYC).", "PBE0-D3(BJ) relaxations and vibrations, in the DFT code (32 atoms): 229 s on 16 vCPUs (AMD EPYC).", "single points in four functionals, with PBE0's charges and bond orders, in the DFT code (32 atoms): 104 s on 16 vCPUs (AMD EPYC).", "PBE0-D3(BJ) single points of the two unrelaxed fragments, in the DFT code (65 atoms): 44 s on 32 vCPUs (AMD EPYC)."]}